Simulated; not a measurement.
{"formula": "MnSnF6", "space_group": "R-3", "property": "magnetic ground state among collinear orders", "method": {"name": "r²SCAN+U (U = 1.7 eV on Mn)", "program": "dft", "known_error": "On oxides and halides with a U in our tests, it told rightly whether a magnet has a net moment or is an antiferromagnet in 158 of 184, missed measured ordered moments by 0.3 μB on average, and gave an order to 10 of 11 that really have none."}, "notes": ["The moments are spins alone, and a site's is that within a sphere whose radius is about 0.4 of its atom's shortest bond.", "The values with spin–orbit coupling rest on a further run, with no atom moved and the spins started along c. All the others leave it out.", "In our tests on five chlorides and bromides, the gap in r²SCAN with a U was up to 1.5 eV too narrow. We have tested no fluoride, whose gap may be several eV too narrow."], "caution": "Some of these results are doubtful; see the notes after them.", "values": {"magnetic_order": "antiferromagnetic", "kind_of_order_is_decided_in_this_method": true, "net_moment_μB_per_formula_unit": 0.0, "site_moments_μB": {"Mn": [4.28, -4.28]}, "with_spin_orbit": {"sizes_of_spin_moments_μB": {"Mn": 4.27}}, "without_it_on_the_same_k_points": {"sizes_of_spin_moments_μB": {"Mn": 4.28}}, "list_of_orders": [{"order": "the ground state's order (spins opposed in 2/3 of the Mn–Mn pairs at 5.29 Å and 2/3 at 5.67 Å)", "energy_meV_per_magnetic_atom": -2.8}, {"order": "spins opposed in none of the Mn–Mn pairs at 5.29 Å and all at 5.67 Å", "energy_meV_per_magnetic_atom": -2.5}, {"order": "spins opposed in 2/3 of the Mn–Mn pairs at 5.29 Å and 1/3 at 5.67 Å", "energy_meV_per_magnetic_atom": -2.0}, {"order": "parallel spins", "energy_meV_per_magnetic_atom": 0}]}, "structure": {"cell": {"a": 5.286, "c": 14.329}, "sites": [["Mn", "3a", 0, 0, 0], ["Sn", "3b", 0, 0, 0.5], ["F", "18f", 0.012, 0.3836, 0.2467]], "relaxed_in": "r²SCAN+U (U = 1.7 eV on Mn)", "starting_structure": "a calculated one from the Materials Project"}, "ground_state": {"method": "r²SCAN+U", "program": "dft", "energy_above_hull_meV_per_atom": 0}, "notes_on_the_results": {"notes": ["By their coarse meshes of k-points, the list's energies can be several meV off.", "Spins are opposed in 2/3 of the Mn–Mn pairs at 5.29 Å and in 2/3 at 5.67 Å. The spins form alternating (012) layers, 3.9 Å apart.", "This is the lowest state found from four collinear starts. The list's distances and energies, per Mn, are from rougher runs with fewer k-points, on the structure relaxed from parallel spins. With the full k-points, and relaxed only where that promised a gain, this state lies 2.8 meV per Mn below parallel spins."]}}